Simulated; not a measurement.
{"formula": "CaBi2HfO6", "space_group": "R3", "property": "point defect", "of": {"defect": "F on O's site", "site": ["O", "9b", 0.0284, 0.7519, 0.6079]}, "method": {"name": "HSE06 supercell at one k-point, with the atoms held where r²SCAN left them after a search in PBEsol, and corrected for its size", "program": "VASP 6.6.1, with our DFT code for the band gap and the permittivities, and pydefect 0.10.1 for the correction"}, "notes": ["Only the nearest neighbours are listed, so longer bonds may be left out.", "In such a compound of Bi, HSE06's gap may be too wide as well as too narrow, and the levels' depths err with it.", "The remaining notes are on the crystal's structure and ground state.", "With spin–orbit coupling a gap in r²SCAN is usually too narrow, so it needn't be nearer the real one than the gap without."], "caution": "Some of these results are doubtful; see the notes after them.", "values": {"host_band_gap_eV": 4.29, "stable_charges": null, "transition_levels": [{"charges": "+1/-1", "above_valence_band_eV": null, "below_conduction_band_eV": null}]}, "structure": {"cell": {"a": 5.913, "c": 14.847}, "sites": [["Ca", "3a", 0, 0, 0], ["Bi", "3a", 0, 0, 0.2172], ["Bi", "3a", 0, 0, 0.7148], ["Hf", "3a", 0, 0, 0.5053], ["O", "9b", 0.0123, 0.4195, 0.78], ["O", "9b", 0.0284, 0.7519, 0.6079]], "relaxed_in": "r²SCAN", "starting_structure": "a calculated one from the Alexandria database"}, "ground_state": {"method": "r²SCAN", "program": "our DFT code", "energy_above_hull_meV_per_atom": 54, "magnetic_order": "none"}, "notes_on_the_results": {"notes": ["Charges from +1 to −1 were calculated, in a supercell of 60 atoms whose images lie 10.3 Å apart. There, at one mean-value k-point, away from Γ, VASP relaxed 13 defect structures with PBEsol, and then, with r²SCAN, the best at each charge that the defect held. A relaxation stops, often at its first step in the second functional, once it is predicted to gain under 4 meV more in the first or 8 meV in the second, and that gain is counted. One that runs out of steps may have up to 50 meV left. The size correction (after Kumagai and Oba) uses a static permittivity of 24 to 36 by axis. Of two sites it is on the one that is lowest at a charge of +1, by 0.21 eV in PBEsol. Its other charges were started only there, and on another site its levels may differ.", "VASP then ran HSE06 on three of the defect's structures and on the perfect cell, with the atoms held. Those are the states that were stable in r²SCAN or might become so, and the hybrid hasn't tested any other charge. The valence-band top is the perfect cell's highest level, moved by r²SCAN's step from its k-point to the true top, and the gap of 4.3 eV is HSE06's by our DFT code. These values leave out spin–orbit coupling, which narrows the ground state's gap by 0.59 eV.", "The study in r²SCAN has these doubts. At a charge of −1, but for the move of the conduction-band bottom to HSE06's, electrons are bound hardly more deeply than in the perfect crystal, if at all, and may lie on the host. So that charge isn't counted. Whether a charge more negative than +1 is stable isn't known, since that turns on an energy that this method can't give. The hybrid ran only on its structures, so a level beside a charge of −1 isn't settled here either.", "As the Fermi level rises through the gap, the defect's charge seems to go from +1 to −1. (+1/−1) isn't settled, and came out 3.36 eV above the valence-band top and 0.93 eV below the conduction-band bottom. It takes more than one electron at once (negative U), and there the charge 0 lies 0.13 eV higher.", "Counting from the valence-band top, the study from r²SCAN's energies, in the same gap, has (+1/−1) at 3.32 eV. Not all of that study's levels are settled.", "At a charge of +1, it has 1 Ca at 2.23 Å, 1 Hf at 2.24 Å, 2 Bi at 2.63 to 2.66 Å and 1 O at 2.68 Å, where O had 1 Hf at 2.18 Å, 2 Bi at 2.22 to 2.48 Å, 1 Ca at 2.27 Å and 1 O at 2.70 Å, and lies 0.3 Å off the site. At a charge of −1, it has 1 Ca at 2.27 Å, 1 Hf at 2.28 Å, 2 O at 2.59 to 2.71 Å and 2 Bi at 2.62 to 2.72 Å, where O had 1 Hf at 2.18 Å, 2 Bi at 2.22 to 2.48 Å, 1 Ca at 2.27 Å and 1 O at 2.82 Å (of which 1 Bi is now 3.31 Å away), and lies 1.3 Å off the site.", "At a charge of −1 at least one starting structure didn't settle, or rearranged the whole cell, and is left out.", "The remaining notes are on the crystal's structure and ground state.", "Without spin–orbit coupling, a wide gap in r²SCAN of an oxide of Bi is typically within about 10% of the measured edge of absorption."], "on_the_method": {"known_error": "Twenty donors' levels were 0.13 eV from measured ones on average, but the eight deeper than 0.1 eV were 0.3 off and the worst 1.2."}}, "run_times": {"this_property": ["Our DFT code, r²SCAN single point (10 atoms, 4×4×4 k-mesh): 7 s on 4 vCPUs (AMD EPYC).", "Our DFT code, HSE06 single point with band energies (10 atoms, 50 k-points, bands at 2 k-points): 36 s on 16 vCPUs (AMD EPYC).", "Our DFT code, r²SCAN single point with band energies (10 atoms, 5×5×5 k-mesh, bands at 4 k-points): 10 s on 4 vCPUs (AMD EPYC).", "Our DFT code, r²SCAN DFPT Γ-point phonons, permittivity and Born charges with their ground state (10 atoms, 4×4×4 k-mesh, further k-points of its own for the field's response): 26 s on 16 vCPUs (AMD EPYC).", "pydefect, finite-size charge corrections, 14 runs: 2 to 3 s each on 4 vCPUs (AMD EPYC), summing to 34 s.", "Its runs, timed or not, include those on the perfect crystal, and the semilocal search for the defect's structures."]}}